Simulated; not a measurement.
{"formula": "KF", "space_group": "Fm-3m", "property": "the electronic and static permittivities, Born charges and optical vibrations at Γ", "method": {"name": "the dielectric response, starting from the crystal as relaxed in LDA", "program": "our DFT code", "run_in": "LDA", "as_run": ["Our DFT code calculated the response to a field and the vibrations at Γ by perturbation theory in LDA, for the relaxed crystal."], "by_quantity": ["birefringence: LDA, of the electrons alone, at long wavelengths; in size", "refractive index: LDA, of the electrons alone, at long wavelengths"], "in_general": "Perturbation theory gives the electronic permittivity and, except in most magnets, the Born charges. Where it can't take the ground state's functional, another stands in. Harmonic vibrations give the ions' part. Against measurements, r²SCAN's electronic permittivity was typically 5% off (HSE06's 2%), at worst 31% high or 66% low, and the top frequency 3%. Across 120 crystals, r²SCAN's static permittivity was typically 4% off below 20, and 21% above. Our DFT code gives the electrons' response and force constants. A repeat uses VASP. Our own scripts take slopes where runs give only forces or Berry phases, impose symmetry and sum rules, find the modes, and apply Gonze and Lee's formulas."}, "notes": ["Our DFT code calculated the response to a field and the vibrations at Γ by perturbation theory in LDA, for the relaxed crystal."], "structure": {"cell": {"a": 5.163}, "sites": [["K", "4a", 0, 0, 0], ["F", "4b", 0.5, 0.5, 0.5]], "relaxed_in": "LDA", "starting_structure": "a measured one from the Crystallography Open Database"}, "values": {"electronic_permittivity": 2.1, "static_permittivity": 5.4, "refractive_index": 1.448, "birefringence": 0, "lowest_optical_vibration_at_Γ_in_cm⁻¹": 210, "highest_vibration_at_Γ_without_the_longitudinal_shift_in_cm⁻¹": 210, "highest_vibration_at_Γ_with_the_longitudinal_shift_in_cm⁻¹": 339}, "notes_on_the_results": {"notes": ["Electronic permittivity ε∞, with the ions held: 2.10. Well below the gap and above the vibrations, the mean gives a refractive index of 1.448.", "Born charges in e, as means over directions: K +1.15, F −1.15.", "Static permittivity, with the ions free and the cell held: 5.44. The ions' part comes from the vibration at 210 cm⁻¹, whose kinetic energy is 67% F and 33% K.", "Optical vibrations at Γ, without the longitudinal shift, in cm⁻¹: 210* (×3). Those marked * are infrared-active. With the field that a long polar wave brings, the highest frequency in any direction is 339 cm⁻¹."]}, "run_times": {"this_calculation": ["Our DFT code, LDA DFPT Γ-point phonons, permittivity and Born charges with their ground state (2 atoms, 7×7×7 k-mesh): 2 s on 4 vCPUs (Intel Xeon)."]}}